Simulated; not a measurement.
{"formula": "Sm3Au3Bi4", "space_group": "I-43d", "property": "Bader charges", "method": {"name": "r²SCAN+rVV10, with Bader's analysis of the density", "program": "our DFT code", "known_error": "In our tests on ten compounds of lanthanides with 4f in the core, our DFT code's charge on the lanthanide was 0.03 to 0.08 e higher than VASP's, and no other element's differed by more."}, "notes": ["A Bader charge is not an oxidation state: in a salt it's usually smaller, and in an alloy it also counts how the atoms share the space.", "Our own script averages the atoms' charges, and gives any maximum of the density on a bond between two like atoms of a non-metal or metalloid to those atoms.", "The values leave out spin–orbit coupling.", "The remaining notes are on the crystal's structure and ground state.", "Sm is calculated as trivalent, with its 4f electrons held in the core, so their moment and levels are left out. Its PAW file is pslibrary's, regenerated with an added f projector that was set by agreement with VASP.", "Sm's empty 4f level may really lie below the conduction band, and narrow the gap.", "The ground state leaves out spin–orbit coupling, which may narrow or close its gap.", "Without spin–orbit coupling, the gap in r²SCAN+rVV10 of a compound of Pb, Bi or Po can be far wider than the real one, as it is in PbTe and Bi₂Te₃."], "caution": "The crystal's structure or ground state is in some doubt; see the notes after the results.", "values": {"mean_charges_e": {"Sm": 1.63, "Au": -1.13, "Bi": -0.37}, "mean_basin_volumes_Å3": {"Sm": 19.8, "Au": 25.8, "Bi": 30.9}}, "structure": {"cell": {"a": 10.136}, "sites": [["Sm", "12a", 0.375, 0, 0.25], ["Au", "12b", 0.875, 0, 0.25], ["Bi", "16c", 0.0896, 0.0896, 0.0896]], "relaxed_in": "r²SCAN+rVV10", "starting_structure": "a calculated one from the Materials Project"}, "ground_state": {"method": "r²SCAN+rVV10", "program": "our DFT code", "energy_above_hull_meV_per_atom": 0, "magnetic_order_without_4f_moments": "none"}, "notes_on_the_results": {"notes": ["The remaining notes are on the crystal's structure and ground state.", "A further run in VASP shows that spin–orbit coupling may open, close or invert a gap in the ground state."]}, "run_times": {"this_property": ["Our DFT code, r²SCAN+rVV10 single point with Bader charges (20 atoms, 5×5×5 k-mesh): 92 s on 4 vCPUs (AMD EPYC)."]}}